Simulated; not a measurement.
{"formula": "RbTlSe3", "space_group": "Cmc2_1", "property": "band gap", "method": {"name": "HSE06, without phonons or spin–orbit coupling, but for the values that name the coupling", "program": "dft", "known_error": "In our tests on 150 semiconductors to which it gave 1 to 4 eV, HSE06 missed the measured gap by 0.3 eV on average, and was up to about 1 eV too narrow in ionic ones."}, "notes": ["The change that spin–orbit coupling makes to the gap is from HSE06 made self-consistent with it.", "Coordinates of k are in the reciprocal axes of the conventional cell."], "values": {"band_gap_eV": 1.23, "gap_type": "direct", "valence_top_at": "zone-boundary point k = (0, 1, 0)", "conduction_bottom_at": "zone-boundary point k = (0, 1, 0)", "least_direct_gap_eV": 1.23, "band_gap_with_spin_orbit_eV": 1.19, "gap_type_with_spin_orbit": "indirect, but nearly direct", "least_direct_gap_with_spin_orbit_eV": 1.2}, "structure": {"cell": {"a": 7.549, "b": 10.608, "c": 7.731}, "sites": [["Rb", "4a", 0, 0.0711, 0], ["Tl", "4a", 0, 0.4001, 0.217], ["Se", "4a", 0, 0.2848, 0.658], ["Se", "8b", 0.2451, 0.3265, 0.8444]], "relaxed_in": "r²SCAN+rVV10", "starting_structure": "a calculated one, made by putting other elements into a structure from the Materials Project or the Crystallography Open Database and relaxing it with the learned potential PET-OMat"}, "ground_state": {"method": "r²SCAN+rVV10", "program": "dft", "energy_above_hull_meV_per_atom": 39, "band_gap_eV": 0.79, "band_gap_with_spin_orbit_eV": 0.77, "magnetic_order": "none"}, "run_times": {"this_property": ["HSE06 single point with band energies, 2 runs (10 atoms): 36 s (3×3×3 k-mesh, bands at 2 k-points) and 42 s (48 k-points, bands at 3 k-points) on 16 vCPUs (Intel Xeon).", "HSE06+SOC single point with band energies (10 atoms, 3×3×3 k-mesh, bands at 2 k-points): 2.2 min on 32 vCPUs (Intel Xeon).", "Together these used 92 vCPU-minutes."]}}